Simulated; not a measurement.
{"fragment": "CHCHCCCH2CHC", "formula": "C7H5", "face": "Ir(111)", "about": "Part of a network of reactions for the thermal atomic layer deposition of Ir on itself. The slab was cut from the crystal at rev-vdW-DF2's lattice (a = 3.859 Å), and is 11.1 Å thick, with its lowest 67% of atoms held. In rev-vdW-DF2's tests of this slab with Cl, CO and an adatom, a finer k-mesh than the energies' moved an energy of adsorption by up to 0.02 eV (1.0%), a wider cell (where the site was the same) by 0.05 eV (2.3%), and more held layers by 0.06 eV (2.9%), where the percentages are of those energies' mean size.", "method": "Plane-wave PAW DFT. rev-vdW-DF2 made the structures and vibrations, from starts that learned potentials proposed, and r²SCAN+rVV10, optB88-vdW and RPBE are single points on those structures. optB88-vdW is close kin to rev-vdW-DF2, so their agreement shows little, and RPBE has no dispersion, so it binds large fragments too weakly. A star marks what is adsorbed. Each fragment is alone in its cell on a clean face, where a film that grows is crowded and rough. Energies are electronic, with no zero-point energy unless they say so. The slab is Ir96, with its lowest 64 atoms held, in a cell of 1.03 nm² by 27.5 Å, with a dipole correction. Its k-mesh is 2×2 shifted for structures and 3×3 shifted for energies, which are extrapolated from a Gaussian smearing of 0.2 eV. Each energy had a search for lower electronic states. rev-vdW-DF2's also tested for a magnet, and the other methods have spin only where it found one. Free molecules and solids were relaxed in rev-vdW-DF2 too, in cells and meshes of their own, and each method has one cutoff for them and the slab. Atoms count as bonded within 1.22 times the sum of their covalent radii plus 0.1 Å, and hollows of different stacking aren't told apart. Wavenumbers are with the slab held still, so by the reduced mass the stretch of a bond to one of its atoms is too low, by up to about half where that atom is much the lighter.", "search": "The learned potential PET-MAD relaxed 112 starts, which were made by docking it at random sites. It then tried 96 changes to the lowest. Another learned potential relaxed 144 more starts. DFT relaxed 5 of the proposed structures.", "known_errors": ["Against 9 binding energies of H, O and small molecules on Ru, Rh and Ir, derived from measurements, the mean absolute error was 0.33 eV (29% of the mean size) in rev-vdW-DF2, 0.49 (43%) in r²SCAN+rVV10, 0.33 (29%) in optB88-vdW and 0.29 (25%) in RPBE. In rev-vdW-DF2, all of them were too strong. RPBE's error is mostly that of NH₃ and two alkanes, which it binds too weakly or not at all. In rev-vdW-DF2, 7 differences between them of over 0.2 eV (0.61 on average) were 25% off, and 100% had the right sign. So rev-vdW-DF2 missed our pass mark (0.2 eV and 25%, with differences under 50% off and 85% right in sign). Trends between faces are barely tested. No measured case had a halogen, a precursor or a large ligand, or was on Mo or a compound.", "A random 75 early fragments were searched again, about three times as hard and from another seed. In rev-vdW-DF2 that found a state over 0.1 eV lower (3% of a mean formation energy) in 6 of them, by at most 0.8 eV. The larger ones among them had had about 50 to 65 starts on PET-MAD, where later ones have 112."], "first_starts_that_became_something_else_on_PET-MAD": {"cyclo[CCCH2CHCCHCH]*": 3, "CCHCH2CCCHC* + H*": 1, "CHCHCCCH2CCH*": 1}, "formation_energy_eV": {"reaction": "7 CH4(g) → CHCHCCCH2CHC* + 11.5 H2(g)", "rev-vdW-DF2": 6.15, "r²SCAN+rVV10": 6.7, "optB88-vdW": 6.43, "RPBE": 8.7, "range": "2.55 eV, 36% of their mean size (0.55 eV without RPBE)", "signs": "agree"}, "in_rev-vdW-DF2": {"bonded": "C to 3 Ir; C to 1 Ir (×2); C to 2 Ir (×3)", "bonds_to_the_slab_Å": {"C1–Ir(s)": [1.95, 2.03, 2.12], "C2–Ir(s)": [2.27], "C7–Ir(s)": [2.1, 2.16], "C8–Ir(s)": [1.99, 2.38], "C9–Ir(s)": [2.24], "C11–Ir(s)": [2.05, 2.2]}, "own_bonds_Å": {"C1–C2": 1.42, "C2–C4": 1.51, "C4–C7": 1.51, "C7–C8": 1.42, "C8–C9": 1.45, "C9–C11": 1.45}, "bader_charge_e": -0.79, "bader_charges_e": {"C1": -0.37, "C2": -0.05, "C4": 0.07, "C7": -0.2, "C8": -0.19, "C9": -0.06, "C11": -0.22}, "work_function_eV": {"clean": 5.75, "with_it": 4.59}, "d_band_centre_of_the_bonded_atoms_when_clean_eV": -2.13, "largest_move_of_a_slab_atom_Å": 0.25, "wavenumbers_cm-1": "196 212 249 300 329 354 381 411 458 470 500 506 602 668 739 805 821 884 890 906 959 1038 1119 1123 1162 1195 1227 1289 1348 1394 1395 2888 2948 2985 3016 3057", "poses_and_their_eV_above_it_on_the_structures_mesh": [["C to 3 Ir; C to 1 Ir (×2); C to 2 Ir (×3)", 0.0], ["C to 3 Ir; C to 1 Ir (×2); C to 2 Ir (×3)", 0.15], ["C to 3 Ir; C to 1 Ir (×2); C to 2 Ir (×2)", 0.31], ["C to 3 Ir; C to 1 Ir (×2); C to 2 Ir (×2)", 0.41]], "structure_Å": "C1 0.00 0.00 1.34; C2 -1.03 -0.31 2.27; H3 -0.98 -1.21 2.88; C4 -1.72 0.92 2.82; H5 -1.17 1.29 3.71; H6 -2.76 0.71 3.13; C7 -1.69 1.96 1.72; C8 -2.24 3.27 1.61; C9 -3.34 4.02 2.19; H10 -3.90 3.61 3.04; C11 -3.60 5.37 1.76; H12 -4.31 5.91 2.40; Ir(s) -1.55 -0.76 0.11; Ir(s) 1.30 -0.74 0.10; Ir(s) -0.13 1.70 0.25; Ir(s) -2.88 1.63 0.02; Ir(s) -1.42 4.05 -0.02; Ir(s) -4.29 4.02 0.16; Ir(s) -2.84 6.37 0.14"}, "run_times": ["a search for a fragment's poses with the learned potential PET-MAD (108 atoms): 803 s on 16 vCPUs (AMD EPYC).", "relaxations with a learned potential, and not DFT (108 atoms): 11 s on one shared H100.", "rev-vdW-DF2 relaxation of a slab, 6 runs (96 to 108 atoms): 58 to 197 s each on 16 vCPUs (AMD EPYC).", "rev-vdW-DF2 single point on a slab, with a search for lower electronic states, 3 runs (96 to 108 atoms): 30 to 644 s each on 16 vCPUs (AMD EPYC).", "r²SCAN+rVV10 single point on a slab, with a search for lower electronic states, 2 runs (96 to 108 atoms): 206 to 430 s each on 16 vCPUs (AMD EPYC).", "optB88-vdW single point on a slab, with a search for lower electronic states, 2 runs (96 to 108 atoms): 52 to 126 s each on 16 vCPUs (AMD EPYC).", "RPBE single point on a slab, with a search for lower electronic states, 2 runs (96 to 108 atoms): 39 to 74 s each on 16 vCPUs (AMD EPYC).", "rev-vdW-DF2 force constants of an adsorbate by finite differences in the DFT code, 2 runs (108 atoms): 1,231 to 1,317 s each on 16 vCPUs (AMD EPYC)."]}